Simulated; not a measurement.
{"formula": "AgMnZrS4", "space_group": "Imma", "property": "relaxed structure and formation energy", "method": {"name": "r²SCAN", "program": "dft", "known_error": "On compounds other than oxides and halides in our tests, it missed measured formation enthalpies by 0.06 eV per atom and volumes by 1.6% on average. Its competing phases and elements may have used any of our builds. Put on one zero, their energies agreed within 0.13 meV per atom in nine of ten, but about one magnetic run in fifty ended in another state."}, "notes": ["The hull is built from a list of measured and predicted phases of these elements, in the same method. Most of those were relaxed by a learned potential and then loosely by DFT, which in a few left the potential's cell as it was.", "In our tests the cohesive energies of 22 transition metals missed by 0.4 eV per atom on average, and a compound carries its elements' errors in proportion.", "A label such as S1 counts that element's sites, in the structure's order.", "Our list of phases has no other structure of this formula, so none was compared.", "r²SCAN can choose the wrong magnetic order, or give one to a crystal that really has none."], "caution": "Some of these results are doubtful; see the notes after them.", "values": {"formation_energy_eV_per_atom": -1.118, "energy_above_hull_meV_per_atom": 18, "cohesive_energy_eV_per_atom": 4.49, "band_gap_eV": 0.13, "gap_is_direct": false, "least_direct_gap_eV": 0.43, "density_g_per_cm3": 4.31, "volume_Å3_per_atom": 21.05, "magnetic_order": "antiferromagnetic", "kind_of_order_is_decided_in_this_method": true, "net_moment_μB_per_formula_unit": 0.0, "dimensions_of_bonding": 3, "is_polar": false, "nearest_neighbours_Å": {"Mn–S": 2.4, "Ag–S": 2.48, "Zr–S": 2.54}, "neighbours": {"Ag": "4 S (2 at 2.48 and 2 at 2.51 Å) [AgS₄ tetrahedron, angles 96 to 117°]", "Mn": "6 S (4 at 2.40 and 2 at 2.70 Å) [MnS₆ octahedron, uneven bonds, angles 83 to 97°]", "Zr": "6 S (4 at 2.54 and 2 at 2.64 Å) [ZrS₆ octahedron, angles 84 to 96°]", "S1": "2 Mn at 2.40 Å, 1 Ag at 2.48 Å and 1 Zr at 2.64 Å", "S2": "1 Ag at 2.51 Å, 2 Zr at 2.54 Å and 1 Mn at 2.70 Å"}, "shortest_distances_of_other_pairs_Å": {"Mn–Mn": 3.6, "Zr–Zr": 3.7, "Mn–Zr": 3.78}, "lowest_mixture_of_other_formulas": [{"formula": "MnS", "space_group": "F-43m", "share_of_atoms": 0.286, "formation_energy_eV_per_atom": -1.12, "structure_is_from": "the Materials Project"}, {"formula": "ZrS3", "space_group": "P2_1/m", "share_of_atoms": 0.286, "formation_energy_eV_per_atom": -1.418, "structure_is_from": "the Materials Project"}, {"formula": "Ag2S", "space_group": "Cmcm", "share_of_atoms": 0.214, "formation_energy_eV_per_atom": -0.125, "structure_is_from": "the Materials Project"}, {"formula": "ZrS2", "space_group": "P-3m1", "share_of_atoms": 0.214, "formation_energy_eV_per_atom": -1.793, "structure_is_from": "the Materials Project"}], "energy_above_that_mixture_meV_per_atom": 18}, "structure": {"cell": {"a": 7.194, "b": 7.398, "c": 11.075}, "sites": [["Ag", "4e", 0, 0.25, 0.6454], ["Mn", "4c", 0.25, 0.25, 0.25], ["Zr", "4a", 0, 0, 0], ["S", "8h", 0, 0.0352, 0.2368], ["S", "8i", 0.2416, 0.25, 0.0063]], "relaxed_in": "r²SCAN", "before_relaxation": {"source": "a calculated one from the Alexandria database", "space_group": "Imma", "cell": {"a": 7.509, "b": 7.603, "c": 10.318}, "sites": [["Ag", "4e", 0, 0.25, 0.6381], ["Mn", "4c", 0.25, 0.25, 0.25], ["Zr", "4a", 0, 0, 0], ["S", "8h", 0, 0.0361, 0.247], ["S", "8i", 0.2347, 0.25, 0.0126]]}}, "notes_on_the_results": {"notes": ["DFT reaches this structure both by itself and after a learned potential has taken the relaxation's first steps. No distortion of lower symmetry was looked for, except any that an order of spins or orbitals brings, so the crystal may be unstable against one.", "Through its 4 S, Ag shares corners with 6 Mn and 6 Zr. Through its 6 S, Mn shares edges with 2 Mn and 4 Zr, and corners with 6 Ag. Through its 6 S, Zr shares edges with 4 Mn and 2 Zr, and corners with 6 Ag.", "The formation energy is relative to fcc Ag, antiferromagnetic δ-Mn (lower in r²SCAN than its usual form), ω-Zr (lower in r²SCAN than its usual form) and orthorhombic S₈.", "The MnS in the mixture lies 45 meV per atom below its usual form, which is in space group Fm-3m (COD 9008675).", "The least direct gap lies at a point near k = (0.5, 0.34, 0.5). Here k is in the reciprocal axes of the conventional cell.", "Calculated moments can open a gap as narrow as this crystal's in one that is really a metal, as r²SCAN's do in TaSe₂, though a real gap may also be wider."]}, "run_times": {"relaxation_and_ground_state": ["The learned potential PET-OMat, first guess at the structure, which DFT may not use (14 atoms): 13 s on 4 vCPUs (AMD EPYC).", "r²SCAN single point, 4 runs (14 atoms, spin-polarised): from 15 s (3×3×3 k-mesh) to 21 s (45 k-points) on 4 vCPUs (AMD EPYC), summing to 67 s.", "r²SCAN single point, 40 runs (spin-polarised): from 10 s (14 atoms, 72 k-points, light settings) to 70 s (56 atoms, 64 k-points, light settings) on 16 vCPUs (AMD EPYC), summing to 15 min.", "r²SCAN relaxation, 10 runs (14 atoms, spin-polarised): from 10 s (72 k-points, 2 steps) to 41 s (5×5×5 k-mesh, 9 steps) on 16 vCPUs (AMD EPYC), summing to 3.9 min.", "r²SCAN single point with band energies, 4 runs (14 atoms, 128 k-points, spin-polarised): from 16 s (bands at 51 k-points) to 25 s (bands at 114 k-points) on 16 vCPUs (AMD EPYC), summing to 86 s.", "Together these used 5.4 vCPU-hours."]}}